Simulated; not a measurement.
{"formula": "LaNiAs2", "space_group": "P4/nmm", "property": "Bader charges", "method": {"name": "r²SCAN, with Bader's analysis of the density", "program": "our DFT code", "known_error": "In our tests on over 100 crystals, our DFT code's and VASP's mean charges of an element differed by 0.01 e in the median, and by about 0.3 e at most, in perchlorates, where our DFT code's match a calculation with all the electrons."}, "notes": ["Sites are numbered by element in the order of the structure's list, and are given only where an element's atoms differ by 0.05 e or more.", "A Bader charge is not an oxidation state: in a salt it's usually smaller, and in an alloy it also counts how the atoms share the space.", "Our own script averages the atoms' charges, and gives any maximum of the density on a bond between two like atoms of a non-metal or metalloid to those atoms.", "Electrons between the atoms, as in an electride, count as an atom's unless the density has a maximum there."], "caution": "The crystal's structure or ground state is in some doubt; see the notes after the results.", "structure": {"origin_choice": 2, "cell": {"a": 4.015, "c": 10.151}, "sites": [["La", "2c", 0.25, 0.25, 0.2591], ["Ni", "2a", 0.75, 0.25, 0], ["As", "2b", 0.75, 0.25, 0.5], ["As", "2c", 0.25, 0.25, 0.877]], "relaxed_in": "r²SCAN", "starting_structure": "a calculated one from the Alexandria database"}, "values": {"mean_charges_e": {"La": 1.56, "Ni": -0.02, "As": -0.77}, "charges_of_unlike_sites_e": {"As1": -0.66, "As2": -0.88}, "mean_basin_volumes_Å3": {"La": 21.6, "Ni": 12.7, "As": 23.8}}, "ground_state": {"method": "r²SCAN", "program": "our DFT code", "energy_above_hull_meV_per_atom": 71, "magnetic_order": "none"}, "notes_on_the_results": {"notes": ["The remaining notes are on the crystal's structure and ground state.", "Another structure of this formula, one from Alexandria in space group I-4m2, lies 28 meV per atom below the crystal."]}, "run_times": {"this_property": ["Our DFT code, r²SCAN single point with Bader charges (8 atoms, 576 k-points): 23 s on 4 vCPUs (Intel Xeon)."]}}